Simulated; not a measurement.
{"formula": "FeScF6", "space_group": "Fm-3m", "property": "band gap", "method": {"name": "HSE06, without phonons or spin–orbit coupling", "program": "dft", "known_error": "In our tests on 44 magnetic insulators of 3d metals, HSE06 missed the measured gap, mostly an edge of absorption, by 0.7 eV on average, and was usually too wide."}, "notes": ["Whether the gap is direct is judged in the zone of the magnetic cell, which is twice as large as the crystal's primitive cell and folds its bands.", "Excitations within a partly filled d shell can absorb light far below this gap.", "The remaining notes are on the crystal's structure and ground state.", "r²SCAN+U can choose the wrong magnetic order, or give one to a crystal that really has none."], "values": {"band_gap_eV": 5.71, "gap_type": "direct", "least_direct_gap_eV": 5.71, "sizes_of_the_largest_moments_within_atomic_spheres_μB": {"Fe": 4.16}}, "structure": {"cell": {"a": 7.892}, "sites": [["Fe", "4a", 0, 0, 0], ["Sc", "4b", 0.5, 0.5, 0.5], ["F", "24e", 0.2449, 0, 0]], "relaxed_in": "r²SCAN+U (U = 2.5 eV on Fe)", "starting_structure": "a calculated one from the Alexandria database"}, "ground_state": {"method": "r²SCAN+U", "program": "dft", "energy_above_hull_meV_per_atom": 12, "band_gap_eV": 4.36, "magnetic_order": "antiferromagnetic"}, "run_times": {"this_property": ["HSE06 single point with band energies (16 atoms, 25 k-points, bands at 4 k-points, spin-polarised): 30 s on 16 vCPUs (AMD EPYC)."]}}